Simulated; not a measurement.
{"formula": "Cu2WS4", "space_group": "I-42m", "property": "point defect", "of": {"defect": "P on S's site"}, "method": {"name": "r²SCAN+rVV10 supercell at one k-point, searched from several starting structures in PBEsol, corrected for its size, and set against HSE06's band edges", "program": "VASP 6.6.1, with our DFT code for the band edges and the permittivity, and pydefect 0.10.1 for the correction", "known_error": "Twenty-four acceptors' levels were 0.26 eV from measured ones on average, and mostly too deep; formation energies were 0.5 eV off for Schottky and Frenkel pairs, nearly all in halides, and a like calculation of neutral oxygen vacancies was 0.8 eV off."}, "notes": ["Charges from +1 to −1 were calculated, in a supercell of 56 atoms whose images lie 10.8 Å apart. There, at one mean-value k-point, away from Γ, VASP relaxed nine defect structures with PBEsol, and then, with r²SCAN+rVV10, the best at each charge that the defect held. A relaxation stops, often at its first step in the second functional, once it is predicted to gain under 4 meV more in the first or 8 meV in the second, and that gain is counted. One that runs out of steps may have up to 50 meV left. The size correction (after Kumagai and Oba) uses a static permittivity of 5.0 to 7.5 by axis.", "The remaining notes are on the crystal's structure and ground state.", "r²SCAN+rVV10 puts Cu's and Ag's filled d levels too high, so such a compound's gap is typically 0.6 to 1.1 eV too narrow, and can close."], "caution": "Some of these results are doubtful; see the notes after them.", "structure": {"cell": {"a": 5.393, "c": 10.119}, "sites": [["Cu", "4c", 0, 0.5, 0], ["W", "2a", 0, 0, 0], ["S", "8i", 0.239, 0.239, 0.1274]], "relaxed_in": "r²SCAN+rVV10", "starting_structure": "a measured one from the Crystallography Open Database"}, "values": {"host_band_gap_eV": 2.33, "stable_charges": [1, 0, -1], "transition_levels": [{"charges": "+1/0", "above_valence_band_eV": 0.26, "below_conduction_band_eV": 2.07}, {"charges": "0/-1", "above_valence_band_eV": 1.23, "below_conduction_band_eV": 1.1}], "formation_energy_with_fermi_level_at_valence_band_top_eV": {"+1": 1.98, "0": 2.24, "-1": 3.46}, "formation_energy_with_fermi_level_in_mid_gap_eV": 2.24, "growth_for_these_energies": {"favours_the_defect": "most", "chemical_potentials_from_elements_at_0_K_eV": {"P": -0.85, "S": -0.41}, "in_equilibrium_with": ["the phases into which the crystal would decompose, in its place", "solid CuS from our own calculations", "solid Cu₃S₂ (structure by analogy)", "solid Cu₃PS₄ from the Materials Project"]}, "unpaired_electrons": {"+1": 0, "0": 1, "-1": 0}, "capture_of_a_carrier": {"charge_before": -1, "captures": "hole", "zero_phonon_line_eV": 1.22, "relaxation_energy_eV": 0.09, "mean_phonon_energy_meV": null, "huang_rhys_factor": null, "classical_barrier_to_nonradiative_capture_eV": null, "emission_peak_if_radiative_eV": 1.14, "emission_width_at_300_K_eV": 0.16}}, "ground_state": {"method": "r²SCAN+rVV10", "program": "our DFT code", "energy_above_hull_meV_per_atom": 39, "magnetic_order": "none"}, "repeats": [{"of": "the study of a defect", "report": ["Where the record gives no value, any figure that this repeat has for it isn't a value either.", "With r²SCAN+rVV10, our DFT code recomputed the charge states that are stable or nearly so, on VASP's structures, with its own PAW files and elemental energies. The conditions of growth, the permittivity and HSE06's shift of the band edges weren't recomputed. Our DFT code's orbitals weren't examined, so VASP's runs decide which states count, and which of them move with a band edge. VASP's values are in brackets. Counting from the valence-band top, it has (+1/0) at 0.28 eV (0.26 eV); (0/−1) at 1.22 eV (1.22 eV). The defect's formation energy in mid-gap is 2.23 eV (2.24 eV), and its emission peaks at 1.13 eV (1.14 eV). The band is 0.16 eV wide (0.16 eV) at 300 K. The light is that of the transition that was picked from VASP's levels, and its relaxation is 0.09 eV (0.09 eV).", "The repeat doesn't remove any doubt that the notes give."], "run_times": {"this_calculation": ["Our DFT code, r²SCAN+rVV10 single point, 5 runs (56 atoms, 1 k-point): from 18 s (charged cell) to 36 s (spin-polarised) on 4 vCPUs (AMD EPYC), summing to 2.2 min.", "pydefect, finite-size charge corrections, 3 runs: 2 s each on 4 vCPUs (AMD EPYC), summing to 6 s.", "Our DFT code, r²SCAN+rVV10 single point with band energies, 2 runs (7 atoms, 147 k-points): 7 s (bands at 4 k-points) and 9 s (bands at 26 k-points) on 4 vCPUs (AMD EPYC).", "Together these used 10 vCPU-minutes."]}}], "notes_on_the_results": {"notes": ["Aligned by the mean electrostatic potential, HSE06's valence-band top lies 0.50 eV below r²SCAN+rVV10's, and its conduction-band bottom 0.23 eV above r²SCAN+rVV10's, whose gap is 1.60 eV with the supercell's settings. These values leave out spin–orbit coupling, which narrows the ground state's gap by 0.02 eV. Unless it is said below, a deep level stays put while those edges move, so its depth changes by that edge's shift.", "At a charge of −1, it has 1 W at 2.25 Å and 2 Cu at 2.31 Å, where S had 1 W at 2.23 Å and 2 Cu at 2.30 Å. At a charge of 0, with one unpaired electron and 61% of the atoms' spin on one P, two Cu and one S, it has 2 Cu at 2.27 Å and 1 W at 2.29 Å, where S had 1 W at 2.23 Å and 2 Cu at 2.30 Å. At a charge of +1, it has 2 Cu at 2.24 Å and 1 W at 2.32 Å, where S had 1 W at 2.23 Å and 2 Cu at 2.30 Å.", "These energies put the crystal 39 meV per atom above its competing phases of other formulas, so it is taken as level with them, which narrows the chemical potentials' range or fixes them.", "At a charge of −1 the defect can capture a hole from the valence-band top, which frees 1.22 eV. The atoms then move, by 1.8 amu^½ Å in mass-weighted distance, and give 0.09 eV to phonons, so the emission peaks at 1.14 eV. They relax too little within the cell for the phonons' energy to be told from noise, but by a classical estimate the band is 0.16 eV wide at half its height at 300 K. As it came, that energy is 30 meV, for a Huang–Rhys factor of 2.9, which is only for information. The two states' parabolas cross 3.8 eV up, which is the classical barrier to capture without light. Any error in HSE06's gap passes into these energies. With so little relaxation the barrier can't be told from noise either. In our tests in GaN, this method's emission peaks were 0.15 to 0.9 eV too low.", "These further numbers aren't settled. At a charge of 0 the search for a trapped hole found one that is bound by 1.10 eV, but only 19% of it lies on its leading atom. The distortion that traps the hole costs 0.10 eV, so that its light would peak at 1.13 eV.", "The level (+1/0) lies inside r²SCAN's own valence band, and would leave the gap if it moved with that edge to HSE06's. Only the nearest neighbours are listed, so longer bonds may be left out."]}, "run_times": {"this_property": ["Our DFT code, r²SCAN single point, 2 runs (7 atoms): 7 s (75 k-points) and 10 s (245 k-points) on 4 vCPUs (AMD EPYC).", "Our DFT code, r²SCAN single point with band energies, 3 runs (7 atoms, 75 k-points): from 9 s (bands at 12 k-points) to 14 s (bands at 63 k-points) on 4 vCPUs (AMD EPYC), summing to 34 s.", "Our DFT code, HSE06 single point with band energies (7 atoms, 75 k-points, bands at 5 k-points): 45 s on 16 vCPUs (AMD EPYC).", "Our DFT code, r²SCAN single point with band energies (7 atoms, 147 k-points, bands at 4 k-points): 9 s on 4 vCPUs (AMD EPYC).", "Our DFT code, r²SCAN DFPT Γ-point phonons, permittivity and Born charges with their ground state (7 atoms, 5×5×5 k-mesh, further k-points of its own for the field's response): 22 s on 16 vCPUs (AMD EPYC).", "pydefect, finite-size charge corrections, 14 runs: 2 to 3 s each on 4 vCPUs (AMD EPYC), summing to 29 s.", "Its runs, timed or not, include those on the perfect crystal, and any on an element, but not those behind its hull of competing phases."]}}